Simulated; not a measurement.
{"formula": "ZrTi2ZnN", "space_group": "P4/mmm", "property": "magnetic ground state among collinear orders", "method": {"name": "r²SCAN", "program": "dft", "known_error": "On metals with no moment on V to Ni or in an f shell in our tests, it told rightly whether a magnet has a net moment or is an antiferromagnet in 4 of 7, gave moments to 7 of 18 that have no magnetic order, and made weak magnets' moments several times too large. Its competing phases and elements may have used any of our builds. Put on one zero, their energies agreed within 0.13 meV per atom in nine of ten, but about one magnetic run in fifty ended in another state."}, "notes": ["The moments are spins alone, and a site's is that within a sphere whose radius is about 0.4 of its atom's shortest bond."], "caution": "Some of these results are doubtful; see the notes after them.", "structure": {"cell": {"a": 4.093, "c": 4.47}, "sites": [["Zr", "1a", 0, 0, 0], ["Ti", "2e", 0, 0.5, 0.5], ["Zn", "1c", 0.5, 0.5, 0], ["N", "1b", 0, 0, 0.5]], "relaxed_in": "r²SCAN", "starting_structure": "a calculated one from the Alexandria database"}, "values": {"magnetic_order": "ferromagnetic", "kind_of_order_is_decided_in_this_method": false, "net_moment_μB_per_formula_unit": 1.0, "magnetisation_T": 0.16, "site_moments_μB": {"Zr": 0.07, "Ti": 0.26}, "spin_polarisation_at_fermi_level_percent": -1, "list_of_orders": [{"order": "parallel spins", "energy_meV_per_magnetic_atom": 0}, {"order": "spins opposed in half of the Ti–Ti pairs at 2.89 Å and half at 4.47 Å", "energy_meV_per_magnetic_atom": 2.2}, {"order": "spins opposed in none of the Ti–Ti pairs at 2.89 Å and all at 4.47 Å", "energy_meV_per_magnetic_atom": 5.2}, {"order": "spins opposed in all of the Ti–Ti pairs at 2.89 Å and none at 4.47 Å", "energy_meV_per_magnetic_atom": 10.1}]}, "ground_state": {"method": "r²SCAN", "program": "dft", "energy_above_hull_meV_per_atom": 57}, "notes_on_the_results": {"notes": ["By their coarse meshes of k-points, the list's energies can be several meV off.", "The polarisation is averaged over about 0.1 eV, and is negative since it favours the minority spin.", "The magnetic order is undecided, since the lowest states are too close to rank with confidence. One of them has a net moment of 0.4 μB per formula unit, and the values are for another. The pairs that N bridges at over 140° are Ti–N–Ti at 4.09 Å (180°). DFT often gives a metal weak moments that the real one lacks, so this one's may not be real.", "This is the lowest state found from eight collinear starts. The list's distances and energies, per Ti, are from rougher runs with fewer k-points, on the structure relaxed from parallel spins. With the two compared states relaxed and with the full k-points, the best other state lies 1.2 meV per Ti higher. The list leaves out further states, from +14.9 up."]}}